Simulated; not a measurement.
{"formula": "MgCdGe2O6", "space_group": "C2/c", "property": "relaxed structure and formation energy", "method": {"name": "r²SCAN", "program": "dft", "known_error": "On oxides and halides in our tests, it missed measured formation enthalpies by 0.07 eV per atom and volumes by 1% on average. Its competing phases and elements may have used any of our builds. Put on one zero, their energies agreed within 0.13 meV per atom in nine of ten, but about one magnetic run in fifty ended in another state."}, "notes": ["A learned potential took the relaxation's first steps, and DFT finished it. No distortion of lower symmetry was looked for, except any that an order of spins or orbitals brings, so the crystal may be unstable against one.", "The hull is built from a list of measured and predicted phases of these elements, in the same method. Most of those were relaxed by a learned potential and then loosely by DFT, which in a few left the potential's cell as it was.", "A label such as O1 counts that element's sites, in the structure's order.", "The formation energy is relative to hcp Mg, hcp Cd, diamond Ge and O₂ molecules.", "Our list of phases has no other structure of this formula, so none was compared.", "The gap in r²SCAN is typically 20 to 30% too narrow, by our tests."], "values": {"formation_energy_eV_per_atom": -1.969, "energy_above_hull_meV_per_atom": 30, "cohesive_energy_eV_per_atom": 4.73, "band_gap_eV": 2.63, "gap_is_direct": false, "least_direct_gap_eV": 2.8, "density_g_per_cm3": 5.23, "volume_Å3_per_atom": 12.0, "magnetic_order": "none", "dimensions_of_bonding": 3, "is_polar": false, "nearest_neighbours_Å": {"Ge–O": 1.7, "Mg–O": 1.99, "Cd–O": 2.24}, "neighbours": {"Mg": "6 O (2 at 1.99, 2 at 2.14 and 2 at 2.29 Å) [MgO₆ octahedron, uneven bonds, angles 81 to 99°]", "Cd": "6 O (2 at 2.24, 2 at 2.28 and 2 at 2.33 Å) [CdO₆ octahedron, angles 73 to 104°]", "Ge": "4 O at 1.70 to 1.82 Å [GeO₄ tetrahedron, angles 105 to 116°]", "O1": "1 Ge at 1.70 Å, 1 Mg at 1.99 Å and 1 Cd at 2.24 Å", "O2": "1 Ge at 1.74 Å, 1 Mg at 2.14 Å and 2 Cd at 2.28 and 2.33 Å", "O3": "2 Ge at 1.81 and 1.82 Å (119° apart) and 1 Mg at 2.29 Å"}, "shortest_distances_of_other_pairs_Å": {"Mg–Cd": 3.13, "Ge–Ge": 3.13, "Cd–Cd": 3.17, "Mg–Ge": 3.36, "Cd–Ge": 3.49}, "lowest_mixture_of_other_formulas": [{"formula": "MgGeO3", "space_group": "C2/c", "share_of_atoms": 0.5, "formation_energy_eV_per_atom": -2.351, "structure_is_from": "the Materials Project"}, {"formula": "Cd2Ge3O8", "space_group": "C2/m", "share_of_atoms": 0.325, "formation_energy_eV_per_atom": -1.687, "structure_is_from": "Alexandria"}, {"formula": "Cd2GeO4", "space_group": "Pnma", "share_of_atoms": 0.175, "formation_energy_eV_per_atom": -1.568, "structure_is_from": "the Materials Project"}], "energy_above_that_mixture_meV_per_atom": 30}, "structure": {"cell": {"a": 9.816, "b": 9.466, "c": 5.238, "beta": 99.63}, "sites": [["Mg", "4e", 0, 0.2242, 0.25], ["Cd", "4e", 0, 0.5948, 0.25], ["Ge", "8f", 0.1966, 0.091, 0.7817], ["O", "8f", 0.1125, 0.225, 0.6035], ["O", "8f", 0.1238, 0.3963, 0.1577], ["O", "8f", 0.1446, 0.068, 0.0956]], "relaxed_in": "r²SCAN", "before_relaxation": {"source": "a calculated one from the Alexandria database", "space_group": "C2/c", "cell": {"a": 9.958, "b": 9.624, "c": 5.315, "beta": 100.1}, "sites": [["Mg", "4e", 0, 0.2247, 0.25], ["Cd", "4e", 0, 0.5962, 0.25], ["Ge", "8f", 0.1976, 0.0906, 0.7794], ["O", "8f", 0.1125, 0.2238, 0.6024], ["O", "8f", 0.1229, 0.3962, 0.1592], ["O", "8f", 0.1459, 0.0679, 0.0927]]}}, "notes_on_the_results": {"notes": ["Through its 6 O, Mg shares edges with 3 Cd, and corners with 8 Ge. Through its 6 O, Cd shares edges with 3 Mg and 2 Cd, and corners with 6 Ge. Through its 4 O, Ge shares corners with 4 Mg, 3 Cd and 2 Ge (Ge–O–Ge 119°).", "No moments survive from a start with parallel spins.", "The band gap is indirect, from the zone-boundary point k = (1, 0, 0) to Γ. The least direct gap lies at Γ. Here k is in the reciprocal axes of the conventional cell."]}, "run_times": {"relaxation_and_ground_state": ["The learned potential PET-MAD, first guess at the structure, which DFT may not use (20 atoms): 11 s on 4 vCPUs (AMD EPYC).", "r²SCAN single point (20 atoms, 40 k-points, spin-polarised): 38 s on 4 vCPUs (Intel Xeon).", "r²SCAN single point (20 atoms, 196 k-points): 9 s on 16 vCPUs (AMD EPYC).", "r²SCAN relaxation (20 atoms, 40 k-points, 6 steps): 8 s on 16 vCPUs (Intel Xeon).", "r²SCAN single point with band energies (20 atoms, 40 k-points, bands at 97 k-points): 9 s on 16 vCPUs (Intel Xeon).", "r²SCAN single point with band energies (20 atoms, 40 k-points, bands at 10 k-points): 18 s on 4 vCPUs (Intel Xeon).", "Together these used 11 vCPU-minutes."]}}